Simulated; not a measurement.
{"formula": "Tl2BiP2S7", "space_group": "C2/c", "property": "the gap in a hybrid whose share of exact exchange follows the crystal's screening", "method": {"name": "a dielectric-dependent hybrid, starting from the crystal as relaxed in r²SCAN+rVV10", "program": "dft", "run_in": "DD-r²SCANH with spin–orbit coupling", "in_general": "DD-r²SCANH is r²SCAN with a share 1/ε∞ of exact exchange at every range. Elements beyond Ni bring spin–orbit coupling, except beside some lanthanides. Zero-point motion, narrowing wide gaps by up to 1 eV, is omitted. Allowing for both, over 39 solids (Riemelmoser et al., 2026, Nat. Commun. 17, 8323) its mean error was 0.1 eV for gaps under 4.5 eV and 0.4 above. HSE06 rivals it only below 2 eV. The DFT code gives the permittivity and the levels, and our own scripts find the band edges among them.", "caveats": ["This hybrid has no fitted number, but its authors chose r²SCAN as its base by agreement with measured band gaps, and this crystal may have been among those compared."]}, "values": {"band_gap_by_DD-r²SCANH_in_eV": 2.53, "excess_of_the_least_direct_gap_over_the_band_gap_by_DD-r²SCANH_in_eV": 0.14, "electronic_permittivity_by_r²SCAN": 6.49}, "structure": {"cell": {"a": 23.042, "b": 6.69, "c": 18.422, "beta": 121.01}, "sites": [["Tl", "8f", 0.0095, 0.0288, 0.3831], ["Tl", "8f", 0.1799, 0.4966, 0.5258], ["Bi", "8f", 0.1616, 0.4525, 0.7452], ["P", "8f", 0.049, 0.4773, 0.811], ["P", "8f", 0.163, 0.0065, 0.1351], ["S", "8f", 0.0256, 0.48, 0.9006], ["S", "8f", 0.098, 0.2237, 0.8095], ["S", "8f", 0.0986, 0.2301, 0.5842], ["S", "8f", 0.1013, 0.2804, 0.308], ["S", "8f", 0.1051, 0.257, 0.1005], ["S", "8f", 0.218, 0.032, 0.765], ["S", "8f", 0.2288, 0.0124, 0.0911]], "relaxed_in": "r²SCAN+rVV10", "starting_structure": "a measured one from the Crystallography Open Database"}, "notes_on_the_results": {"notes": ["The DFT code calculated the crystal as relaxed in r²SCAN+rVV10, with no atom moved, in the dielectric-dependent hybrid DD-r²SCANH, which here is r²SCAN with 15.4% exact exchange at every range.", "That share is the inverse of the electronic permittivity, which by perturbation theory in r²SCAN is 6.49, the mean of the principal values 5.79, 6.55 and 7.13.", "Band gap in DD-r²SCANH, with spin–orbit coupling: 2.53 eV, indirect, from a point near k = (0, 0.33, 0) to a point near k = (0.67, 0, 0). The least direct gap is 2.67 eV, at a point near k = (0.67, 0, 0). Without the coupling the band gap is 3.12 eV. Here k is in the reciprocal axes of the conventional cell."]}, "run_times": {"this_calculation": ["r²SCAN DFPT permittivity and Born charges with their ground state (48 atoms, 24 k-points, further k-points of its own for the field's response): 99 s on 16 vCPUs (AMD EPYC).", "r²SCAN-based global hybrid single point with band energies (48 atoms, 5 k-points, bands at 10 k-points): 11 min on 32 vCPUs (AMD EPYC).", "r²SCAN+SOC single point with band energies (48 atoms, 9 k-points, with a search for the band edges over many further k-points): 50 s on 16 vCPUs (AMD EPYC).", "r²SCAN-based global hybrid+SOC single point with band energies (48 atoms, 5 k-points, bands at 3 k-points): 78 min on 32 vCPUs (AMD EPYC).", "Together these used 48 vCPU-hours."]}}